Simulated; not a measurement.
{"formula": "Ca3W3N5", "space_group": "P-1", "property": "band gap", "method": {"name": "HSE06, without phonons or spin–orbit coupling, but for the values that name the coupling", "program": "dft", "known_error": "In our tests HSE06 closed several narrow gaps, of up to 0.3 eV, and an optical one of 0.75 eV. A zero can also be false where the real crystal has a lower symmetry."}, "notes": ["The calculation keeps the crystal's symmetry, so it could miss a gap that needs orbitals or charges to order, or atoms to pair."], "structure": {"cell": {"a": 5.674, "b": 8.168, "c": 8.205, "alpha": 109.64, "beta": 102.81, "gamma": 103.75}, "sites": [["Ca", "2i", 0.1488, 0.3729, 0.3886], ["Ca", "2i", 0.1732, 0.1762, 0.7095], ["Ca", "2i", 0.2634, 0.9387, 0.1154], ["W", "2i", 0.243, 0.5582, 0.129], ["W", "2i", 0.3899, 0.8077, 0.4634], ["W", "2i", 0.4511, 0.6366, 0.8536], ["N", "2i", 0.1029, 0.6019, 0.898], ["N", "2i", 0.2495, 0.0067, 0.4331], ["N", "2i", 0.3113, 0.7201, 0.6383], ["N", "2i", 0.2852, 0.1468, 0.9911], ["N", "2i", 0.4631, 0.4137, 0.6521]], "relaxed_in": "r²SCAN", "starting_structure": "a calculated one from the Materials Project"}, "values": {"band_gap_eV": 0.0, "band_gap_with_spin_orbit_eV": 0.0}, "ground_state": {"method": "r²SCAN", "program": "dft", "energy_above_hull_meV_per_atom": 321, "band_gap_eV": 0.0, "band_gap_with_spin_orbit_eV": 0.0, "magnetic_order": "none"}, "notes_on_the_results": {"notes": ["When HSE06 is made self-consistent with spin–orbit coupling, there is still no gap."]}, "run_times": {"this_property": ["HSE06 single point with band energies (22 atoms, 54 k-points, bands at 12 k-points): 48 s on 32 vCPUs (AMD EPYC).", "HSE06 single point (22 atoms, 54 k-points): 25 s on 32 vCPUs (AMD EPYC).", "r²SCAN+SOC single point with band energies (22 atoms, 96 k-points, with a search for the band edges over many further k-points): 50 s on 16 vCPUs (AMD EPYC).", "HSE06+SOC single point with band energies (22 atoms, 54 k-points, bands at 3 k-points): 9.6 min on 16 vCPUs (AMD EPYC).", "Together these used 3.4 vCPU-hours."]}}